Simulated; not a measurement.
{"formula": "Ti2Pt3Cu4", "space_group": "C2/m", "property": "optical response and colour of a metal", "method": {"name": "r²SCAN", "program": "dft", "known_error": "In our tests on 21 metals, its reflectance near 633 nm missed the measured one by 4 percentage points in the median, but by 19 to 28 in copper, TiN and AuAl₂, and in an earlier test by 38 in VN."}, "notes": ["The spectrum is that of independent particles, without local fields or spin–orbit coupling. The free electrons' damping isn't calculated, but taken as 0.1 eV. The transitions between bands are smeared by 0.1 eV, and their lifetimes, which would smooth peaks and dips, are left out.", "A reflectance is a flat surface's at normal incidence, and the colour is that of its mirror reflection in daylight. They and ε are means over polarisations. The film is free-standing and has that mean ε, and the sunlight is AM1.5G. The sphere is far smaller than the wavelength, and a value for a range is a mean over photon energy.", "r²SCAN puts the filled d bands of Cu too high, so any transitions from them begin too low, in a true metal by some tenths of an eV.", "The lowest plasmon is taken as the first energy at which ε₁ rises through zero with an ε₂ under 2, or under 5 if that zero is sharp. The strongest peak of energy loss can lie far higher. Over 8 eV ε₁ often grazes zero, so the plasmon can be many eV wide, and another zero could have counted. Its energy hasn't been tested against measurement."], "values": {"unscreened_plasma_energy_of_free_electrons_eV": 3.72, "least_unscreened_plasma_energy_over_polarisations_eV": 3.08, "polarisation_of_plasmon_and_onset": "in the direction in which the crystal conducts best", "lowest_plasmon_eV": 12.83, "interband_onset_eV": null, "reflectance_percent": {"450 nm": 59, "550 nm": 57, "633 nm": 57, "650 nm": 57}, "permittivity_at_633_nm": {"ε1": 11, "ε2": 32}, "interband_ε2": {"0.5 eV": 38, "0.75 eV": 30, "1 eV": 25, "1.25 eV": 23, "1.5 eV": 24, "2 eV": 32, "3 eV": 21, "5 eV": 7.8}, "colour_CIELAB": {"L*": 81, "a*": 0, "b*": -1, "C*": 1}, "sunlight_absorbed_by_an_opaque_piece_percent": 43, "daylight_through_a_10_nm_film_percent": 14, "width_of_hyperbolic_range_eV": 0.0, "absorption_of_a_small_sphere_in_water_um2_per_um3": {"400 to 700 nm": 9.2, "700 to 1350 nm": 3.8}, "mean_interband_ε2_from_800_to_2500_nm": 27}, "structure": {"cell": {"a": 8.668, "b": 3.742, "c": 8.148, "beta": 111.4}, "sites": [["Ti", "4i", 0.3327, 0, 0.772], ["Pt", "2a", 0, 0, 0], ["Pt", "4i", 0.3292, 0, 0.4311], ["Cu", "4i", 0.0064, 0, 0.6736], ["Cu", "4i", 0.3327, 0, 0.1049]], "relaxed_in": "r²SCAN", "starting_structure": "a calculated one from the Alexandria database"}, "ground_state": {"method": "r²SCAN", "program": "dft", "energy_above_hull_meV_per_atom": 56, "magnetic_order": "none"}, "notes_on_the_results": {"notes": ["The free electrons' plasma energy is 3.72 eV (4.3 along b, 3.7 nearly perpendicular to the bc plane and 3.1 at 3° from c). The plasmon is given for light polarised in the direction in which the crystal conducts best. That polarisation's ε₁ first rises through zero at 0.96 eV, but with an ε₂ of 20 that is too damped to count as a plasmon. The lowest zero that is sharp, or has little loss, is the plasmon at 12.83 eV.", "Up to 8 eV, the mean ε₂ of the transitions between bands has a local peak of 32 at 2.0 eV. For light polarised in the direction in which the crystal conducts best, the ε₂ of the transitions between bands is already over 1 at 0.3 eV, the lowest energy that is looked at, so no onset is given. A clear window, in which it stays under 1 just above the plasmon, is looked for only where the plasmon lies under 5 eV.", "The absorption of a small sphere of it in water has no strong, clear peak between 0.5 and 5 eV, but rises to 67 μm² per μm³ by 5 eV. The sphere's plasmon needs ε₁ near −3.5 and a small ε₂.", "From 0.56 eV to 0.95 eV, ε₁ is negative for one polarisation and positive for another, and that is the widest of several such stretches. But to count as hyperbolic it has to be larger in size than ε₂ in both, and no such range is 0.05 eV wide. Within that stretch it comes nearest at 0.74 eV, where ε is −15 + 33i along b and 13 + 27i at 9° from c."]}, "run_times": {"this_property": ["r²SCAN single point with independent-particle optics (9 atoms, 540 k-points, 143 bands, k·p interpolation between the k-points): 3.4 min on 4 vCPUs (AMD EPYC)."]}}